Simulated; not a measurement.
{"series": "XPS shifts: pairs of H in oxygen vacancies in amorphous In–Ga oxide (In:Ga = 1:2)", "what_changes": "the site", "about": "These values are gathered from the members' own records, and the series may have further members that aren't given here. A pair of members is compared in the methods that have both. The methods disagree on it if two put it in opposite orders, each by more than any stated margin, and it's otherwise too close to tell if one is within that margin. Signs are counted likewise. A percentage is null where the mean size is within the margin. Agreement between methods doesn't show that they're right.", "quantities": [{"quantity": "the change from the perfect film in the mean initial-state shift of the O within 4 Å of the defect at charge 0, in eV", "methods_and_checks": ["Plane-wave PAW DFT in VASP 6.6.1, with the potentials In_d, Ga_d_GW, Zn, O and H, at 450 eV, in a periodic amorphous cell of about 72 metal atoms, made self-consistent at the one k-point (¼, ¼, ¼). Each run begins with a rough one in PBEsol, which in a charged cell gives a BRMIX warning, as it starts from neutral atoms. Every run is a single point at a structure that r²SCAN relaxed in our DFT code, in a cell that a learned potential had quenched. A defect's structure is a minimum from a search about one site. It needn't be the lowest there, nor its charge the stable one. The cell has one defect for about 100 O, and a uniform background cancels any charge. Its O are matched to the perfect film's by the least movement, which also names any vacant site, and a distance from the defect is from the nearest of that site and its H. r²SCAN and LAK are meta-GGAs, and HSE06 is a screened hybrid. A shift is a core electron's binding energy, as XPS sees it, less its element's mean in the perfect cell. An initial-state shift has no hole, and is that of the depth of r²SCAN's 1s level, for the metals too. A shift with the hole comes from the cost in total energy of taking an electron from one atom's O 1s, In 3d, Ga 2p or Zn 2p shell and out of the cell, while the valence electrons relax, without spin, and the atoms and the other core electrons are held. That cost less the 1s level's depth is set against its mean over eight O, or two atoms of that metal, drawn at random from the perfect cell, and the difference is added to the initial-state shift. A defect's cell is aligned with the perfect one on the levels of the half of the atoms that lie furthest from the defect. The atoms described are any hydroxyl's O, the nearest metal to any H on metal and, where electrons are trapped, the nearby metal or pair of metals whose spheres gain most s electrons in r²SCAN. Beside an H, those must also match the metals that hold the electrons in our DFT code. If that leaves no O or no metal, the most changed one is added, which is that within 4 Å whose 1s level the defect moves most, up or down. In, Ga and Zn count as bonded to O within 2.65, 2.35 and 2.5 Å, and to H within 2.45, 2.2 and 2.25, and H to O within 1.3. An initial-state shift can have the wrong sign beside a defect: in our first 450 or so defects, r²SCAN's hole added 0.4 to 1.0 eV at a hydroxyl, and took 0.3 to 1.0 eV from a metal with trapped electrons, 0.2 ± 0.1 from a hydride's metal and 0.1 ± 0.2 from an O beside a vacancy. Beside a charged defect that was alone, with no free carriers, the shifts would be roughly 0.2 eV higher for each positive charge and lower for each negative one, which can be 100% of them, and that isn't added. The few drawn atoms leave the zero of the shifts with a hole unsure by about 0.04 eV, or 8% of a shift of 0.5 eV. In five defects' cells, a cutoff of 600 eV or four k-points moved r²SCAN's shifts by at most 0.01 eV, or 2% of their mean size. Between gases, such shifts were within about 5% of those of PySCF with all electrons, though each metal had only two or three gases. No larger cell was tried, and no second code has repeated a film. Against hydroxyls' measured O 1s shifts in eight crystalline hydroxides and oxyhydroxides, r²SCAN's were 14% (0.16 eV) off on average, mostly too small, which passes our bar of 25%. LAK's and HSE06's were 12% off. In amorphous InGaZnO₄, ZnGa₂O₄ and ZnAl₂O₄, seven separations of O 1s from a metal's line, less the same in that metal's own oxide, were 92% (0.23 eV) off in r²SCAN, which misses that bar, though the sources themselves scatter by 0.1 to 0.3 eV. The shifts of metal–metal bonds in GaSe and InSe had the right sign and were 33% too small, but are too few for a test. No shift at a vacancy or a hydride was checked."], "members": [{"member": "cell 1, site 165", "note": "Its form leaves a lasting rearrangement of the film.", "r²SCAN": -0.1}, {"member": "cell 2, site 166", "r²SCAN": -0.03}, {"member": "cell 3, site 164", "r²SCAN": 0.0}, {"member": "cell 4, site 120", "note": "Its form leaves a lasting rearrangement of the film.", "r²SCAN": -0.13}, {"member": "cell 5, site 73", "r²SCAN": 0.03}, {"member": "cell 6, site 92", "note": "Its form leaves a lasting rearrangement of the film.", "r²SCAN": 0.04}, {"member": "cell 7, site 105", "r²SCAN": -0.06}, {"member": "cell 8, site 95", "r²SCAN": -0.21}]}, {"quantity": "the change from the perfect film in the number of the cell's O with an initial-state shift of over +0.8 eV at charge 0", "methods_and_checks": ["Plane-wave PAW DFT in VASP 6.6.1, with the potentials In_d, Ga_d_GW, Zn, O and H, at 450 eV, in a periodic amorphous cell of about 72 metal atoms, made self-consistent at the one k-point (¼, ¼, ¼). Each run begins with a rough one in PBEsol, which in a charged cell gives a BRMIX warning, as it starts from neutral atoms. Every run is a single point at a structure that r²SCAN relaxed in our DFT code, in a cell that a learned potential had quenched. A defect's structure is a minimum from a search about one site. It needn't be the lowest there, nor its charge the stable one. The cell has one defect for about 100 O, and a uniform background cancels any charge. Its O are matched to the perfect film's by the least movement, which also names any vacant site, and a distance from the defect is from the nearest of that site and its H. r²SCAN and LAK are meta-GGAs, and HSE06 is a screened hybrid. A shift is a core electron's binding energy, as XPS sees it, less its element's mean in the perfect cell. An initial-state shift has no hole, and is that of the depth of r²SCAN's 1s level, for the metals too. A shift with the hole comes from the cost in total energy of taking an electron from one atom's O 1s, In 3d, Ga 2p or Zn 2p shell and out of the cell, while the valence electrons relax, without spin, and the atoms and the other core electrons are held. That cost less the 1s level's depth is set against its mean over eight O, or two atoms of that metal, drawn at random from the perfect cell, and the difference is added to the initial-state shift. A defect's cell is aligned with the perfect one on the levels of the half of the atoms that lie furthest from the defect. The atoms described are any hydroxyl's O, the nearest metal to any H on metal and, where electrons are trapped, the nearby metal or pair of metals whose spheres gain most s electrons in r²SCAN. Beside an H, those must also match the metals that hold the electrons in our DFT code. If that leaves no O or no metal, the most changed one is added, which is that within 4 Å whose 1s level the defect moves most, up or down. In, Ga and Zn count as bonded to O within 2.65, 2.35 and 2.5 Å, and to H within 2.45, 2.2 and 2.25, and H to O within 1.3. An initial-state shift can have the wrong sign beside a defect: in our first 450 or so defects, r²SCAN's hole added 0.4 to 1.0 eV at a hydroxyl, and took 0.3 to 1.0 eV from a metal with trapped electrons, 0.2 ± 0.1 from a hydride's metal and 0.1 ± 0.2 from an O beside a vacancy. Beside a charged defect that was alone, with no free carriers, the shifts would be roughly 0.2 eV higher for each positive charge and lower for each negative one, which can be 100% of them, and that isn't added. The few drawn atoms leave the zero of the shifts with a hole unsure by about 0.04 eV, or 8% of a shift of 0.5 eV. In five defects' cells, a cutoff of 600 eV or four k-points moved r²SCAN's shifts by at most 0.01 eV, or 2% of their mean size. Between gases, such shifts were within about 5% of those of PySCF with all electrons, though each metal had only two or three gases. No larger cell was tried, and no second code has repeated a film. Against hydroxyls' measured O 1s shifts in eight crystalline hydroxides and oxyhydroxides, r²SCAN's were 14% (0.16 eV) off on average, mostly too small, which passes our bar of 25%. LAK's and HSE06's were 12% off. In amorphous InGaZnO₄, ZnGa₂O₄ and ZnAl₂O₄, seven separations of O 1s from a metal's line, less the same in that metal's own oxide, were 92% (0.23 eV) off in r²SCAN, which misses that bar, though the sources themselves scatter by 0.1 to 0.3 eV. The shifts of metal–metal bonds in GaSe and InSe had the right sign and were 33% too small, but are too few for a test. No shift at a vacancy or a hydride was checked."], "members": [{"member": "cell 1, site 165", "note": "Its form leaves a lasting rearrangement of the film.", "r²SCAN": 0.0}, {"member": "cell 2, site 166", "r²SCAN": 1.0}, {"member": "cell 3, site 164", "r²SCAN": 0.0}, {"member": "cell 4, site 120", "note": "Its form leaves a lasting rearrangement of the film.", "r²SCAN": -1.0}, {"member": "cell 5, site 73", "r²SCAN": 0.0}, {"member": "cell 6, site 92", "note": "Its form leaves a lasting rearrangement of the film.", "r²SCAN": -1.0}, {"member": "cell 7, site 105", "r²SCAN": 0.0}, {"member": "cell 8, site 95", "r²SCAN": -2.0}]}, {"quantity": "the change from the perfect film in the mean initial-state shift of the O other than a hydroxyl's within 4 Å of the defect at charge +2, in eV", "methods_and_checks": ["Plane-wave PAW DFT in VASP 6.6.1, with the potentials In_d, Ga_d_GW, Zn, O and H, at 450 eV, in a periodic amorphous cell of about 72 metal atoms, made self-consistent at the one k-point (¼, ¼, ¼). Each run begins with a rough one in PBEsol, which in a charged cell gives a BRMIX warning, as it starts from neutral atoms. Every run is a single point at a structure that r²SCAN relaxed in our DFT code, in a cell that a learned potential had quenched. A defect's structure is a minimum from a search about one site. It needn't be the lowest there, nor its charge the stable one. The cell has one defect for about 100 O, and a uniform background cancels any charge. Its O are matched to the perfect film's by the least movement, which also names any vacant site, and a distance from the defect is from the nearest of that site and its H. r²SCAN and LAK are meta-GGAs, and HSE06 is a screened hybrid. A shift is a core electron's binding energy, as XPS sees it, less its element's mean in the perfect cell. An initial-state shift has no hole, and is that of the depth of r²SCAN's 1s level, for the metals too. A shift with the hole comes from the cost in total energy of taking an electron from one atom's O 1s, In 3d, Ga 2p or Zn 2p shell and out of the cell, while the valence electrons relax, without spin, and the atoms and the other core electrons are held. That cost less the 1s level's depth is set against its mean over eight O, or two atoms of that metal, drawn at random from the perfect cell, and the difference is added to the initial-state shift. A defect's cell is aligned with the perfect one on the levels of the half of the atoms that lie furthest from the defect. The atoms described are any hydroxyl's O, the nearest metal to any H on metal and, where electrons are trapped, the nearby metal or pair of metals whose spheres gain most s electrons in r²SCAN. Beside an H, those must also match the metals that hold the electrons in our DFT code. If that leaves no O or no metal, the most changed one is added, which is that within 4 Å whose 1s level the defect moves most, up or down. In, Ga and Zn count as bonded to O within 2.65, 2.35 and 2.5 Å, and to H within 2.45, 2.2 and 2.25, and H to O within 1.3. An initial-state shift can have the wrong sign beside a defect: in our first 450 or so defects, r²SCAN's hole added 0.4 to 1.0 eV at a hydroxyl, and took 0.3 to 1.0 eV from a metal with trapped electrons, 0.2 ± 0.1 from a hydride's metal and 0.1 ± 0.2 from an O beside a vacancy. Beside a charged defect that was alone, with no free carriers, the shifts would be roughly 0.2 eV higher for each positive charge and lower for each negative one, which can be 100% of them, and that isn't added. The few drawn atoms leave the zero of the shifts with a hole unsure by about 0.04 eV, or 8% of a shift of 0.5 eV. In five defects' cells, a cutoff of 600 eV or four k-points moved r²SCAN's shifts by at most 0.01 eV, or 2% of their mean size. Between gases, such shifts were within about 5% of those of PySCF with all electrons, though each metal had only two or three gases. No larger cell was tried, and no second code has repeated a film. Against hydroxyls' measured O 1s shifts in eight crystalline hydroxides and oxyhydroxides, r²SCAN's were 14% (0.16 eV) off on average, mostly too small, which passes our bar of 25%. LAK's and HSE06's were 12% off. In amorphous InGaZnO₄, ZnGa₂O₄ and ZnAl₂O₄, seven separations of O 1s from a metal's line, less the same in that metal's own oxide, were 92% (0.23 eV) off in r²SCAN, which misses that bar, though the sources themselves scatter by 0.1 to 0.3 eV. The shifts of metal–metal bonds in GaSe and InSe had the right sign and were 33% too small, but are too few for a test. No shift at a vacancy or a hydride was checked."], "members": [{"member": "cell 1, site 165", "note": "Its form relaxes to another structure in HSE06.", "r²SCAN": 0.13}, {"member": "cell 2, site 166", "r²SCAN": 0.25}, {"member": "cell 3, site 164", "r²SCAN": 0.19}, {"member": "cell 4, site 120", "r²SCAN": 0.16}, {"member": "cell 5, site 73", "note": "Its form leaves a lasting rearrangement of the film.", "r²SCAN": 0.07}, {"member": "cell 6, site 92", "r²SCAN": 0.16}, {"member": "cell 7, site 105", "r²SCAN": 0.1}, {"member": "cell 8, site 95", "r²SCAN": 0.16}]}, {"quantity": "the change from the perfect film in the number of the cell's O other than a hydroxyl's with an initial-state shift of over +0.8 eV at charge +2", "methods_and_checks": ["Plane-wave PAW DFT in VASP 6.6.1, with the potentials In_d, Ga_d_GW, Zn, O and H, at 450 eV, in a periodic amorphous cell of about 72 metal atoms, made self-consistent at the one k-point (¼, ¼, ¼). Each run begins with a rough one in PBEsol, which in a charged cell gives a BRMIX warning, as it starts from neutral atoms. Every run is a single point at a structure that r²SCAN relaxed in our DFT code, in a cell that a learned potential had quenched. A defect's structure is a minimum from a search about one site. It needn't be the lowest there, nor its charge the stable one. The cell has one defect for about 100 O, and a uniform background cancels any charge. Its O are matched to the perfect film's by the least movement, which also names any vacant site, and a distance from the defect is from the nearest of that site and its H. r²SCAN and LAK are meta-GGAs, and HSE06 is a screened hybrid. A shift is a core electron's binding energy, as XPS sees it, less its element's mean in the perfect cell. An initial-state shift has no hole, and is that of the depth of r²SCAN's 1s level, for the metals too. A shift with the hole comes from the cost in total energy of taking an electron from one atom's O 1s, In 3d, Ga 2p or Zn 2p shell and out of the cell, while the valence electrons relax, without spin, and the atoms and the other core electrons are held. That cost less the 1s level's depth is set against its mean over eight O, or two atoms of that metal, drawn at random from the perfect cell, and the difference is added to the initial-state shift. A defect's cell is aligned with the perfect one on the levels of the half of the atoms that lie furthest from the defect. The atoms described are any hydroxyl's O, the nearest metal to any H on metal and, where electrons are trapped, the nearby metal or pair of metals whose spheres gain most s electrons in r²SCAN. Beside an H, those must also match the metals that hold the electrons in our DFT code. If that leaves no O or no metal, the most changed one is added, which is that within 4 Å whose 1s level the defect moves most, up or down. In, Ga and Zn count as bonded to O within 2.65, 2.35 and 2.5 Å, and to H within 2.45, 2.2 and 2.25, and H to O within 1.3. An initial-state shift can have the wrong sign beside a defect: in our first 450 or so defects, r²SCAN's hole added 0.4 to 1.0 eV at a hydroxyl, and took 0.3 to 1.0 eV from a metal with trapped electrons, 0.2 ± 0.1 from a hydride's metal and 0.1 ± 0.2 from an O beside a vacancy. Beside a charged defect that was alone, with no free carriers, the shifts would be roughly 0.2 eV higher for each positive charge and lower for each negative one, which can be 100% of them, and that isn't added. The few drawn atoms leave the zero of the shifts with a hole unsure by about 0.04 eV, or 8% of a shift of 0.5 eV. In five defects' cells, a cutoff of 600 eV or four k-points moved r²SCAN's shifts by at most 0.01 eV, or 2% of their mean size. Between gases, such shifts were within about 5% of those of PySCF with all electrons, though each metal had only two or three gases. No larger cell was tried, and no second code has repeated a film. Against hydroxyls' measured O 1s shifts in eight crystalline hydroxides and oxyhydroxides, r²SCAN's were 14% (0.16 eV) off on average, mostly too small, which passes our bar of 25%. LAK's and HSE06's were 12% off. In amorphous InGaZnO₄, ZnGa₂O₄ and ZnAl₂O₄, seven separations of O 1s from a metal's line, less the same in that metal's own oxide, were 92% (0.23 eV) off in r²SCAN, which misses that bar, though the sources themselves scatter by 0.1 to 0.3 eV. The shifts of metal–metal bonds in GaSe and InSe had the right sign and were 33% too small, but are too few for a test. No shift at a vacancy or a hydride was checked."], "members": [{"member": "cell 1, site 165", "note": "Its form relaxes to another structure in HSE06.", "r²SCAN": 1.0}, {"member": "cell 2, site 166", "r²SCAN": 4.0}, {"member": "cell 3, site 164", "r²SCAN": 2.0}, {"member": "cell 4, site 120", "r²SCAN": 2.0}, {"member": "cell 5, site 73", "note": "Its form leaves a lasting rearrangement of the film.", "r²SCAN": -1.0}, {"member": "cell 6, site 92", "r²SCAN": 2.0}, {"member": "cell 7, site 105", "r²SCAN": 0.0}, {"member": "cell 8, site 95", "r²SCAN": 0.0}]}, {"quantity": "the Ga 2p shift of the nearest metal to an H on metal at charge 0, with the hole, in eV", "methods_and_checks": ["Plane-wave PAW DFT in VASP 6.6.1, with the potentials In_d, Ga_d_GW, Zn, O and H, at 450 eV, in a periodic amorphous cell of about 72 metal atoms, made self-consistent at the one k-point (¼, ¼, ¼). Each run begins with a rough one in PBEsol, which in a charged cell gives a BRMIX warning, as it starts from neutral atoms. Every run is a single point at a structure that r²SCAN relaxed in our DFT code, in a cell that a learned potential had quenched. A defect's structure is a minimum from a search about one site. It needn't be the lowest there, nor its charge the stable one. The cell has one defect for about 100 O, and a uniform background cancels any charge. Its O are matched to the perfect film's by the least movement, which also names any vacant site, and a distance from the defect is from the nearest of that site and its H. r²SCAN and LAK are meta-GGAs, and HSE06 is a screened hybrid. A shift is a core electron's binding energy, as XPS sees it, less its element's mean in the perfect cell. An initial-state shift has no hole, and is that of the depth of r²SCAN's 1s level, for the metals too. A shift with the hole comes from the cost in total energy of taking an electron from one atom's O 1s, In 3d, Ga 2p or Zn 2p shell and out of the cell, while the valence electrons relax, without spin, and the atoms and the other core electrons are held. That cost less the 1s level's depth is set against its mean over eight O, or two atoms of that metal, drawn at random from the perfect cell, and the difference is added to the initial-state shift. A defect's cell is aligned with the perfect one on the levels of the half of the atoms that lie furthest from the defect. The atoms described are any hydroxyl's O, the nearest metal to any H on metal and, where electrons are trapped, the nearby metal or pair of metals whose spheres gain most s electrons in r²SCAN. Beside an H, those must also match the metals that hold the electrons in our DFT code. If that leaves no O or no metal, the most changed one is added, which is that within 4 Å whose 1s level the defect moves most, up or down. In, Ga and Zn count as bonded to O within 2.65, 2.35 and 2.5 Å, and to H within 2.45, 2.2 and 2.25, and H to O within 1.3. An initial-state shift can have the wrong sign beside a defect: in our first 450 or so defects, r²SCAN's hole added 0.4 to 1.0 eV at a hydroxyl, and took 0.3 to 1.0 eV from a metal with trapped electrons, 0.2 ± 0.1 from a hydride's metal and 0.1 ± 0.2 from an O beside a vacancy. Beside a charged defect that was alone, with no free carriers, the shifts would be roughly 0.2 eV higher for each positive charge and lower for each negative one, which can be 100% of them, and that isn't added. The few drawn atoms leave the zero of the shifts with a hole unsure by about 0.04 eV, or 8% of a shift of 0.5 eV. In five defects' cells, a cutoff of 600 eV or four k-points moved r²SCAN's shifts by at most 0.01 eV, or 2% of their mean size. Between gases, such shifts were within about 5% of those of PySCF with all electrons, though each metal had only two or three gases. No larger cell was tried, and no second code has repeated a film. Against hydroxyls' measured O 1s shifts in eight crystalline hydroxides and oxyhydroxides, r²SCAN's were 14% (0.16 eV) off on average, mostly too small, which passes our bar of 25%. LAK's and HSE06's were 12% off. In amorphous InGaZnO₄, ZnGa₂O₄ and ZnAl₂O₄, seven separations of O 1s from a metal's line, less the same in that metal's own oxide, were 92% (0.23 eV) off in r²SCAN, which misses that bar, though the sources themselves scatter by 0.1 to 0.3 eV. The shifts of metal–metal bonds in GaSe and InSe had the right sign and were 33% too small, but are too few for a test. No shift at a vacancy or a hydride was checked."], "members": [{"member": "cell 1, site 165, Ga 36 (3 O and 1 H)", "note": "Its form leaves a lasting rearrangement of the film.", "r²SCAN": -0.33, "LAK": -0.34, "HSE06": -0.38}, {"member": "cell 2, site 166, Ga 43 (3 O and 1 H)", "r²SCAN": -0.14, "LAK": -0.19, "HSE06": -0.17}, {"member": "cell 2, site 166, Ga 51 (4 O and 1 H)", "r²SCAN": -0.16, "LAK": -0.21, "HSE06": -0.17}, {"member": "cell 3, site 164, Ga 49 (4 O and 1 H)", "r²SCAN": -0.06, "LAK": -0.06, "HSE06": -0.06}, {"member": "cell 3, site 164, Ga 69 (4 O and 1 H)", "r²SCAN": -0.56, "LAK": -0.56, "HSE06": -0.6}, {"member": "cell 4, site 120, Ga 32 (3 O and 1 H)", "note": "Its form leaves a lasting rearrangement of the film.", "r²SCAN": -0.24, "LAK": -0.21, "HSE06": -0.26}, {"member": "cell 4, site 120, Ga 51 (4 O and 1 H)", "note": "Its form leaves a lasting rearrangement of the film.", "r²SCAN": -0.35, "LAK": -0.32, "HSE06": -0.36}, {"member": "cell 5, site 73, Ga 40 (3 O and 1 H)", "r²SCAN": -0.18, "LAK": -0.19, "HSE06": -0.21}, {"member": "cell 5, site 73, Ga 55 (4 O and 1 H)", "r²SCAN": -0.16, "LAK": -0.14, "HSE06": -0.18}, {"member": "cell 6, site 92, Ga 32 (3 O and 1 H)", "note": "Its form leaves a lasting rearrangement of the film.", "r²SCAN": 0.06, "LAK": 0.04, "HSE06": 0.04}, {"member": "cell 6, site 92, Ga 36 (3 O and 1 H)", "note": "Its form leaves a lasting rearrangement of the film.", "r²SCAN": -0.07, "LAK": -0.08, "HSE06": -0.09}, {"member": "cell 7, site 105, Ga 57 (4 O and 1 H)", "r²SCAN": -0.13, "LAK": -0.08, "HSE06": -0.14}, {"member": "cell 7, site 105, Ga 68 (4 O and 1 H)", "r²SCAN": -0.21, "LAK": -0.16, "HSE06": -0.22}, {"member": "cell 8, site 95, Ga 37 (4 O and 1 H)", "r²SCAN": -0.75, "LAK": -0.74, "HSE06": -0.8}, {"member": "cell 8, site 95, Ga 41 (4 O and 1 H)", "r²SCAN": -0.01, "LAK": 0.06, "HSE06": -0.06}], "agreement": {"margin": 0.05, "all methods": {"on_each_member's_sign": {"agree": 13, "disagree": 1, "too_close_to_tell": 1}, "on_each_pair's_order": {"agree": 80, "disagree": 0, "too_close_to_tell": 25}}, "LAK against r²SCAN": {"on_each_member's_sign": {"agree": 13, "disagree": 0, "too_close_to_tell": 2}, "on_each_pair's_order": {"agree": 81, "disagree": 0, "too_close_to_tell": 24}, "mean_difference": 0.00733, "mean_absolute_difference_as_percent_of_the_mean_size": 12.0, "mean_absolute_difference_in_changes_between_members_as_percent_of_their_mean_size": 17.9}, "HSE06 against r²SCAN": {"on_each_member's_sign": {"agree": 13, "disagree": 0, "too_close_to_tell": 2}, "on_each_pair's_order": {"agree": 84, "disagree": 0, "too_close_to_tell": 21}, "mean_difference": -0.0247, "mean_absolute_difference_as_percent_of_the_mean_size": 10.9, "mean_absolute_difference_in_changes_between_members_as_percent_of_their_mean_size": 8.3}}}, {"quantity": "the Ga 2p shift of the nearest metal to an H on metal at charge +2, with the hole, in eV", "methods_and_checks": ["Plane-wave PAW DFT in VASP 6.6.1, with the potentials In_d, Ga_d_GW, Zn, O and H, at 450 eV, in a periodic amorphous cell of about 72 metal atoms, made self-consistent at the one k-point (¼, ¼, ¼). Each run begins with a rough one in PBEsol, which in a charged cell gives a BRMIX warning, as it starts from neutral atoms. Every run is a single point at a structure that r²SCAN relaxed in our DFT code, in a cell that a learned potential had quenched. A defect's structure is a minimum from a search about one site. It needn't be the lowest there, nor its charge the stable one. The cell has one defect for about 100 O, and a uniform background cancels any charge. Its O are matched to the perfect film's by the least movement, which also names any vacant site, and a distance from the defect is from the nearest of that site and its H. r²SCAN and LAK are meta-GGAs, and HSE06 is a screened hybrid. A shift is a core electron's binding energy, as XPS sees it, less its element's mean in the perfect cell. An initial-state shift has no hole, and is that of the depth of r²SCAN's 1s level, for the metals too. A shift with the hole comes from the cost in total energy of taking an electron from one atom's O 1s, In 3d, Ga 2p or Zn 2p shell and out of the cell, while the valence electrons relax, without spin, and the atoms and the other core electrons are held. That cost less the 1s level's depth is set against its mean over eight O, or two atoms of that metal, drawn at random from the perfect cell, and the difference is added to the initial-state shift. A defect's cell is aligned with the perfect one on the levels of the half of the atoms that lie furthest from the defect. The atoms described are any hydroxyl's O, the nearest metal to any H on metal and, where electrons are trapped, the nearby metal or pair of metals whose spheres gain most s electrons in r²SCAN. Beside an H, those must also match the metals that hold the electrons in our DFT code. If that leaves no O or no metal, the most changed one is added, which is that within 4 Å whose 1s level the defect moves most, up or down. In, Ga and Zn count as bonded to O within 2.65, 2.35 and 2.5 Å, and to H within 2.45, 2.2 and 2.25, and H to O within 1.3. An initial-state shift can have the wrong sign beside a defect: in our first 450 or so defects, r²SCAN's hole added 0.4 to 1.0 eV at a hydroxyl, and took 0.3 to 1.0 eV from a metal with trapped electrons, 0.2 ± 0.1 from a hydride's metal and 0.1 ± 0.2 from an O beside a vacancy. Beside a charged defect that was alone, with no free carriers, the shifts would be roughly 0.2 eV higher for each positive charge and lower for each negative one, which can be 100% of them, and that isn't added. The few drawn atoms leave the zero of the shifts with a hole unsure by about 0.04 eV, or 8% of a shift of 0.5 eV. In five defects' cells, a cutoff of 600 eV or four k-points moved r²SCAN's shifts by at most 0.01 eV, or 2% of their mean size. Between gases, such shifts were within about 5% of those of PySCF with all electrons, though each metal had only two or three gases. No larger cell was tried, and no second code has repeated a film. Against hydroxyls' measured O 1s shifts in eight crystalline hydroxides and oxyhydroxides, r²SCAN's were 14% (0.16 eV) off on average, mostly too small, which passes our bar of 25%. LAK's and HSE06's were 12% off. In amorphous InGaZnO₄, ZnGa₂O₄ and ZnAl₂O₄, seven separations of O 1s from a metal's line, less the same in that metal's own oxide, were 92% (0.23 eV) off in r²SCAN, which misses that bar, though the sources themselves scatter by 0.1 to 0.3 eV. The shifts of metal–metal bonds in GaSe and InSe had the right sign and were 33% too small, but are too few for a test. No shift at a vacancy or a hydride was checked."], "members": [{"member": "cell 1, site 165, Ga 36 (3 O and 1 H)", "note": "Its form relaxes to another structure in HSE06.", "r²SCAN": -0.04, "LAK": -0.03, "HSE06": -0.07}, {"member": "cell 2, site 166, Ga 51 (4 O and 1 H)", "r²SCAN": 0.04, "LAK": -0.01, "HSE06": 0.04}, {"member": "cell 3, site 164, Ga 49 (4 O and 1 H)", "r²SCAN": 0.31, "LAK": 0.32, "HSE06": 0.32}, {"member": "cell 4, site 120, Ga 37 (3 O and 1 H)", "r²SCAN": 0.33, "LAK": 0.34, "HSE06": 0.36}, {"member": "cell 5, site 73, Ga 40 (3 O and 1 H)", "note": "Its form leaves a lasting rearrangement of the film.", "r²SCAN": -0.03, "LAK": -0.04, "HSE06": -0.06}, {"member": "cell 6, site 92, Ga 36 (3 O and 1 H)", "r²SCAN": 0.53, "LAK": 0.52, "HSE06": 0.58}, {"member": "cell 7, site 105, Ga 68 (4 O and 1 H)", "r²SCAN": 0.33, "LAK": 0.39, "HSE06": 0.33}, {"member": "cell 8, site 95, Ga 41 (4 O and 1 H)", "r²SCAN": 0.16, "LAK": 0.22, "HSE06": 0.12}], "agreement": {"margin": 0.05, "all methods": {"on_each_member's_sign": {"agree": 5, "disagree": 0, "too_close_to_tell": 3}, "on_each_pair's_order": {"agree": 22, "disagree": 0, "too_close_to_tell": 6}}, "LAK against r²SCAN": {"on_each_member's_sign": {"agree": 5, "disagree": 0, "too_close_to_tell": 3}, "on_each_pair's_order": {"agree": 22, "disagree": 0, "too_close_to_tell": 6}, "mean_difference": 0.01, "mean_absolute_difference_as_percent_of_the_mean_size": 12.4, "mean_absolute_difference_in_changes_between_members_as_percent_of_their_mean_size": 17.3}, "HSE06 against r²SCAN": {"on_each_member's_sign": {"agree": 5, "disagree": 0, "too_close_to_tell": 3}, "on_each_pair's_order": {"agree": 24, "disagree": 0, "too_close_to_tell": 4}, "mean_difference": -0.00125, "mean_absolute_difference_as_percent_of_the_mean_size": 10.7, "mean_absolute_difference_in_changes_between_members_as_percent_of_their_mean_size": 15.4}}}, {"quantity": "the O 1s shift of the most changed O within 4 Å at charge 0, with the hole, in eV", "methods_and_checks": ["Plane-wave PAW DFT in VASP 6.6.1, with the potentials In_d, Ga_d_GW, Zn, O and H, at 450 eV, in a periodic amorphous cell of about 72 metal atoms, made self-consistent at the one k-point (¼, ¼, ¼). Each run begins with a rough one in PBEsol, which in a charged cell gives a BRMIX warning, as it starts from neutral atoms. Every run is a single point at a structure that r²SCAN relaxed in our DFT code, in a cell that a learned potential had quenched. A defect's structure is a minimum from a search about one site. It needn't be the lowest there, nor its charge the stable one. The cell has one defect for about 100 O, and a uniform background cancels any charge. Its O are matched to the perfect film's by the least movement, which also names any vacant site, and a distance from the defect is from the nearest of that site and its H. r²SCAN and LAK are meta-GGAs, and HSE06 is a screened hybrid. A shift is a core electron's binding energy, as XPS sees it, less its element's mean in the perfect cell. An initial-state shift has no hole, and is that of the depth of r²SCAN's 1s level, for the metals too. A shift with the hole comes from the cost in total energy of taking an electron from one atom's O 1s, In 3d, Ga 2p or Zn 2p shell and out of the cell, while the valence electrons relax, without spin, and the atoms and the other core electrons are held. That cost less the 1s level's depth is set against its mean over eight O, or two atoms of that metal, drawn at random from the perfect cell, and the difference is added to the initial-state shift. A defect's cell is aligned with the perfect one on the levels of the half of the atoms that lie furthest from the defect. The atoms described are any hydroxyl's O, the nearest metal to any H on metal and, where electrons are trapped, the nearby metal or pair of metals whose spheres gain most s electrons in r²SCAN. Beside an H, those must also match the metals that hold the electrons in our DFT code. If that leaves no O or no metal, the most changed one is added, which is that within 4 Å whose 1s level the defect moves most, up or down. In, Ga and Zn count as bonded to O within 2.65, 2.35 and 2.5 Å, and to H within 2.45, 2.2 and 2.25, and H to O within 1.3. An initial-state shift can have the wrong sign beside a defect: in our first 450 or so defects, r²SCAN's hole added 0.4 to 1.0 eV at a hydroxyl, and took 0.3 to 1.0 eV from a metal with trapped electrons, 0.2 ± 0.1 from a hydride's metal and 0.1 ± 0.2 from an O beside a vacancy. Beside a charged defect that was alone, with no free carriers, the shifts would be roughly 0.2 eV higher for each positive charge and lower for each negative one, which can be 100% of them, and that isn't added. The few drawn atoms leave the zero of the shifts with a hole unsure by about 0.04 eV, or 8% of a shift of 0.5 eV. In five defects' cells, a cutoff of 600 eV or four k-points moved r²SCAN's shifts by at most 0.01 eV, or 2% of their mean size. Between gases, such shifts were within about 5% of those of PySCF with all electrons, though each metal had only two or three gases. No larger cell was tried, and no second code has repeated a film. Against hydroxyls' measured O 1s shifts in eight crystalline hydroxides and oxyhydroxides, r²SCAN's were 14% (0.16 eV) off on average, mostly too small, which passes our bar of 25%. LAK's and HSE06's were 12% off. In amorphous InGaZnO₄, ZnGa₂O₄ and ZnAl₂O₄, seven separations of O 1s from a metal's line, less the same in that metal's own oxide, were 92% (0.23 eV) off in r²SCAN, which misses that bar, though the sources themselves scatter by 0.1 to 0.3 eV. The shifts of metal–metal bonds in GaSe and InSe had the right sign and were 33% too small, but are too few for a test. No shift at a vacancy or a hydride was checked."], "members": [{"member": "cell 1, site 165, O 129 (InGa2)", "note": "Its form leaves a lasting rearrangement of the film.", "r²SCAN": -0.69, "LAK": -0.73, "HSE06": -0.72}, {"member": "cell 2, site 166, O 82 (In2Ga)", "r²SCAN": -0.14, "LAK": -0.12, "HSE06": -0.12}, {"member": "cell 3, site 164, O 171 (Ga3)", "r²SCAN": 0.06, "LAK": 0.06, "HSE06": 0.06}, {"member": "cell 4, site 120, O 92 (Ga3)", "note": "Its form leaves a lasting rearrangement of the film.", "r²SCAN": -0.37, "LAK": -0.39, "HSE06": -0.41}, {"member": "cell 5, site 73, O 103 (Ga3)", "r²SCAN": -0.32, "LAK": -0.34, "HSE06": -0.34}, {"member": "cell 6, site 92, O 175 (In2Ga2)", "note": "Its form leaves a lasting rearrangement of the film.", "r²SCAN": 0.58, "LAK": 0.58, "HSE06": 0.6}, {"member": "cell 7, site 105, O 160 (InGa3)", "r²SCAN": -0.08, "LAK": -0.1, "HSE06": -0.1}, {"member": "cell 8, site 95, O 132 (InGa2)", "r²SCAN": -0.96, "LAK": -0.99, "HSE06": -0.99}], "agreement": {"margin": 0.05, "all methods": {"on_each_member's_sign": {"agree": 8, "disagree": 0}, "on_each_pair's_order": {"agree": 26, "disagree": 0, "too_close_to_tell": 2}}, "LAK against r²SCAN": {"on_each_member's_sign": {"agree": 8, "disagree": 0}, "on_each_pair's_order": {"agree": 26, "disagree": 0, "too_close_to_tell": 2}, "mean_difference": -0.0138, "mean_absolute_difference_as_percent_of_the_mean_size": 4.7, "mean_absolute_difference_in_changes_between_members_as_percent_of_their_mean_size": 4.0}, "HSE06 against r²SCAN": {"on_each_member's_sign": {"agree": 8, "disagree": 0}, "on_each_pair's_order": {"agree": 26, "disagree": 0, "too_close_to_tell": 2}, "mean_difference": -0.0125, "mean_absolute_difference_as_percent_of_the_mean_size": 5.6, "mean_absolute_difference_in_changes_between_members_as_percent_of_their_mean_size": 4.9}}}, {"quantity": "the O 1s shift of a hydroxyl's O at charge +2, with the hole, in eV", "methods_and_checks": ["Plane-wave PAW DFT in VASP 6.6.1, with the potentials In_d, Ga_d_GW, Zn, O and H, at 450 eV, in a periodic amorphous cell of about 72 metal atoms, made self-consistent at the one k-point (¼, ¼, ¼). Each run begins with a rough one in PBEsol, which in a charged cell gives a BRMIX warning, as it starts from neutral atoms. Every run is a single point at a structure that r²SCAN relaxed in our DFT code, in a cell that a learned potential had quenched. A defect's structure is a minimum from a search about one site. It needn't be the lowest there, nor its charge the stable one. The cell has one defect for about 100 O, and a uniform background cancels any charge. Its O are matched to the perfect film's by the least movement, which also names any vacant site, and a distance from the defect is from the nearest of that site and its H. r²SCAN and LAK are meta-GGAs, and HSE06 is a screened hybrid. A shift is a core electron's binding energy, as XPS sees it, less its element's mean in the perfect cell. An initial-state shift has no hole, and is that of the depth of r²SCAN's 1s level, for the metals too. A shift with the hole comes from the cost in total energy of taking an electron from one atom's O 1s, In 3d, Ga 2p or Zn 2p shell and out of the cell, while the valence electrons relax, without spin, and the atoms and the other core electrons are held. That cost less the 1s level's depth is set against its mean over eight O, or two atoms of that metal, drawn at random from the perfect cell, and the difference is added to the initial-state shift. A defect's cell is aligned with the perfect one on the levels of the half of the atoms that lie furthest from the defect. The atoms described are any hydroxyl's O, the nearest metal to any H on metal and, where electrons are trapped, the nearby metal or pair of metals whose spheres gain most s electrons in r²SCAN. Beside an H, those must also match the metals that hold the electrons in our DFT code. If that leaves no O or no metal, the most changed one is added, which is that within 4 Å whose 1s level the defect moves most, up or down. In, Ga and Zn count as bonded to O within 2.65, 2.35 and 2.5 Å, and to H within 2.45, 2.2 and 2.25, and H to O within 1.3. An initial-state shift can have the wrong sign beside a defect: in our first 450 or so defects, r²SCAN's hole added 0.4 to 1.0 eV at a hydroxyl, and took 0.3 to 1.0 eV from a metal with trapped electrons, 0.2 ± 0.1 from a hydride's metal and 0.1 ± 0.2 from an O beside a vacancy. Beside a charged defect that was alone, with no free carriers, the shifts would be roughly 0.2 eV higher for each positive charge and lower for each negative one, which can be 100% of them, and that isn't added. The few drawn atoms leave the zero of the shifts with a hole unsure by about 0.04 eV, or 8% of a shift of 0.5 eV. In five defects' cells, a cutoff of 600 eV or four k-points moved r²SCAN's shifts by at most 0.01 eV, or 2% of their mean size. Between gases, such shifts were within about 5% of those of PySCF with all electrons, though each metal had only two or three gases. No larger cell was tried, and no second code has repeated a film. Against hydroxyls' measured O 1s shifts in eight crystalline hydroxides and oxyhydroxides, r²SCAN's were 14% (0.16 eV) off on average, mostly too small, which passes our bar of 25%. LAK's and HSE06's were 12% off. In amorphous InGaZnO₄, ZnGa₂O₄ and ZnAl₂O₄, seven separations of O 1s from a metal's line, less the same in that metal's own oxide, were 92% (0.23 eV) off in r²SCAN, which misses that bar, though the sources themselves scatter by 0.1 to 0.3 eV. The shifts of metal–metal bonds in GaSe and InSe had the right sign and were 33% too small, but are too few for a test. No shift at a vacancy or a hydride was checked."], "members": [{"member": "cell 1, site 165, O 142 (In2)", "note": "Its form relaxes to another structure in HSE06.", "r²SCAN": 0.69, "LAK": 0.82, "HSE06": 0.67}, {"member": "cell 2, site 166, O 123 (Ga2)", "r²SCAN": 1.94, "LAK": 2.08, "HSE06": 1.97}, {"member": "cell 3, site 164, O 162 (In2Ga)", "r²SCAN": 0.88, "LAK": 1.01, "HSE06": 0.86}, {"member": "cell 4, site 120, O 103 (Ga2)", "r²SCAN": 1.5, "LAK": 1.61, "HSE06": 1.51}, {"member": "cell 5, site 73, O 137 (InGa2)", "note": "Its form leaves a lasting rearrangement of the film.", "r²SCAN": 1.1, "LAK": 1.23, "HSE06": 1.09}, {"member": "cell 6, site 92, O 94 (In2)", "r²SCAN": 0.97, "LAK": 1.1, "HSE06": 0.98}, {"member": "cell 7, site 105, O 147 (InGa2)", "r²SCAN": 1.41, "LAK": 1.55, "HSE06": 1.41}, {"member": "cell 8, site 95, O 144 (InGa2)", "r²SCAN": 1.59, "LAK": 1.68, "HSE06": 1.59}], "agreement": {"margin": 0.05, "all methods": {"on_each_member's_sign": {"agree": 8, "disagree": 0}, "on_each_pair's_order": {"agree": 28, "disagree": 0}}, "LAK against r²SCAN": {"on_each_member's_sign": {"agree": 8, "disagree": 0}, "on_each_pair's_order": {"agree": 28, "disagree": 0}, "mean_difference": 0.125, "mean_absolute_difference_as_percent_of_the_mean_size": 9.9, "mean_absolute_difference_in_changes_between_members_as_percent_of_their_mean_size": 3.5}, "HSE06 against r²SCAN": {"on_each_member's_sign": {"agree": 8, "disagree": 0}, "on_each_pair's_order": {"agree": 28, "disagree": 0}, "mean_difference": 0.0, "mean_absolute_difference_as_percent_of_the_mean_size": 1.0, "mean_absolute_difference_in_changes_between_members_as_percent_of_their_mean_size": 3.9}}}]}